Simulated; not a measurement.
{"film": "amorphous In–Ga–Zn oxide (In:Ga:Zn = 1:1:2)", "defect": "none", "method": "Plane-wave PAW DFT in VASP 6.6.1, with the potentials In_d, Ga_d_GW, Zn, O and H, at 450 eV, in a periodic amorphous cell of about 72 metal atoms, made self-consistent at the one k-point (¼, ¼, ¼). Each run begins with a rough one in PBEsol, which in a charged cell gives a BRMIX warning, as it starts from neutral atoms. Every run is a single point at a structure that r²SCAN relaxed in our DFT code, in a cell that a learned potential had quenched. r²SCAN and LAK are meta-GGAs, and HSE06 is a screened hybrid. A quadrupole coupling, as NMR sees it, is C_Q = eQV_zz/h, where V_zz is the largest principal value in size of the electric field gradient at the nucleus, with the atoms at rest and no spin. η is that tensor's asymmetry, from 0 to 1, and near 1 the sign of C_Q means little. Q is 2.85783 for ²H, −25.58 for ¹⁷O, 772 for ¹¹⁵In, 107 for ⁷¹Ga and 122 for ⁶⁷Zn, in mb (Pyykkö, Mol. Phys. 116, 1328, 2018), the last good to 8%. The cores are frozen, so their polarisation is left out. Semicore r²SCAN frees the s and p shells under the metals' d shells, with their _sv_GW potentials at 520 eV. In, Ga and Zn count as bonded to O within 2.65, 2.35 and 2.5 Å, and to H within 2.45, 2.2 and 2.25, and H to O within 1.3.", "film's_making": "The film is modelled by 8 cubic, periodic and stoichiometric cells of 162 atoms, with no surface and no hydrogen of their own. A learned potential cooled each from a melt, at 30 K/ps from 1,900 to 700 K, at no pressure. Most compositions were cooled more slowly, but those like this one then tend to crystallise. r²SCAN relaxed the cells to zero pressure, though a cube keeps a shear stress of about 1 GPa, and aged them: it put a vacancy (neutral, and +2) or a proton at each O, or a hydride beside each metal atom, relaxed, undid that and relaxed again, and kept any form that was over 0.04 eV lower with no O–O or metal–metal bond. A wider search can still find lower ones. A sputtered or ALD film isn't made so, and its structure may differ.", "known_errors": "Against PySCF's r²SCAN with all electrons in 11 small molecules, the gradients at In, Ga and Zn were on average 10 to 12% too small with the usual potentials, and 2 to 4% with semicore ones, which free the next s and p shells. With either they were about 4% too small at O, and 3% too large at H. In four cells of amorphous InGaZnO₄, semicore potentials raised In's by 10%, Ga's by 9% and Zn's by 4%. No value here is corrected for that. In five defects' cells with the usual potentials, a cutoff of 600 eV or four k-points moved an element's in r²SCAN by under 1% on average. No larger cell was tried, and no second code has repeated a film.", "lab_check": "Against seven measured couplings of Zn, Ga and O in crystalline oxides and hydroxides, r²SCAN's median miss was 20%, which misses our bar of 15%, LAK's 20% and HSE06's 18%. r²SCAN's were 20 to 26% too small at three Ga, 43% at the one Zn, and up to 17% too large at three O. With semicore potentials, which we tried afterwards, its median miss was 18%. We found none at In or H, or in a film.", "series": "Quadrupole couplings: perfect cells of amorphous In–Ga–Zn oxide (In:Ga:Zn = 1:1:2)", "cell": {"name": "cell 1", "atoms": "In18 Ga18 Zn36 O90", "side_Å": 12.81, "film's_density_g/cm³": 5.67}, "¹¹⁵In": {"columns": "the atom (and its neighbours), its shortest and longest bonds in Å, C_Q in MHz in r²SCAN, LAK, HSE06 and semicore r²SCAN, and η in r²SCAN", "rows": ["0 (6 O) 2.06 2.30 183 182 192 196 0.96", "1 (6 O) 2.04 2.26 -158 -157 -166 -172 0.40", "2 (6 O) 2.07 2.33 195 193 204 205 0.83", "3 (6 O) 2.10 2.30 173 171 182 193 0.16", "4 (6 O) 2.09 2.34 -146 -144 -154 -157 0.82", "5 (5 O) 2.05 2.20 102 100 108 110 0.49", "6 (6 O) 2.11 2.36 -183 -182 -193 -204 0.51", "7 (6 O) 2.10 2.39 -106 -104 -114 -120 0.20", "8 (6 O) 2.09 2.27 211 209 221 232 0.32", "9 (6 O) 2.08 2.27 -182 -181 -190 -177 0.26", "10 (6 O) 2.04 2.38 -228 -227 -239 247 0.97", "11 (5 O) 2.04 2.25 -177 -177 -187 -199 0.96", "12 (5 O) 2.03 2.50 -208 -205 -220 -233 0.77", "13 (6 O) 2.09 2.31 221 217 234 247 0.96", "14 (5 O) 2.05 2.51 -330 -324 -348 -355 0.57", "15 (4 O) 2.04 2.13 -268 -265 -288 -301 0.84", "16 (5 O) 2.10 2.25 212 210 223 235 0.92", "17 (4 O) 1.99 2.11 -335 -332 -360 -375 0.27"], "mean_size_of_C_Q_MHz": {"all": {"r²SCAN": 201, "LAK": 199, "HSE06": 212, "semicore r²SCAN": 220}, "the 5 with 5 O": {"r²SCAN": 206, "LAK": 203, "HSE06": 217, "semicore r²SCAN": 226}, "the 11 with 6 O": {"r²SCAN": 180, "LAK": 179, "HSE06": 190, "semicore r²SCAN": 196}}}, "⁷¹Ga": {"columns": "the atom (and its neighbours), its shortest and longest bonds in Å, C_Q in MHz in r²SCAN, LAK, HSE06 and semicore r²SCAN, and η in r²SCAN", "rows": ["18 (4 O) 1.79 1.87 15.8 15.7 16.3 17.2 0.55", "19 (4 O) 1.83 1.90 15.6 15.7 16.3 16.9 0.94", "20 (4 O) 1.82 1.91 22.1 22.1 22.9 23.6 0.50", "21 (5 O) 1.84 2.29 23.0 23.4 23.8 24.7 0.50", "22 (5 O) 1.85 2.01 -11.8 -12.0 -12.4 -13.4 0.82", "23 (4 O) 1.78 1.90 -22.8 -22.9 -23.8 -24.8 0.47", "24 (4 O) 1.80 1.88 19.8 19.7 20.4 21.6 0.76", "25 (4 O) 1.83 1.85 4.8 4.8 5.1 -5.4 0.92", "26 (4 O) 1.81 1.91 -17.3 -17.3 -18.2 -18.7 0.64", "27 (5 O) 1.93 2.00 18.0 18.1 18.7 19.9 0.53", "28 (4 O) 1.82 1.86 11.4 11.3 11.7 12.4 0.56", "29 (4 O) 1.81 1.87 -10.3 -10.3 -10.8 -10.7 0.74", "30 (4 O) 1.82 1.91 -15.7 -15.8 -16.4 -17.5 0.74", "31 (4 O) 1.81 1.89 21.3 21.3 22.2 23.7 0.66", "32 (4 O) 1.80 1.92 18.0 17.9 18.8 19.3 0.49", "33 (4 O) 1.85 1.94 15.1 15.2 15.8 16.6 0.34", "34 (4 O) 1.81 1.89 14.0 13.9 14.5 15.1 0.68", "35 (4 O) 1.82 1.95 -21.1 -21.1 -21.8 -23.1 0.71"], "mean_size_of_C_Q_MHz": {"all": {"r²SCAN": 16.6, "LAK": 16.6, "HSE06": 17.2, "semicore r²SCAN": 18.0}, "the 15 with 4 O": {"r²SCAN": 16.3, "LAK": 16.3, "HSE06": 17.0, "semicore r²SCAN": 17.8}, "the 3 with 5 O": {"r²SCAN": 17.6, "LAK": 17.8, "HSE06": 18.3, "semicore r²SCAN": 19.3}}}, "⁶⁷Zn": {"columns": "the atom (and its neighbours), its shortest and longest bonds in Å, C_Q in MHz in r²SCAN, LAK, HSE06 and semicore r²SCAN, and η in r²SCAN", "rows": ["36 (4 O) 1.91 1.99 23.2 23.5 23.5 24.1 0.17", "37 (4 O) 1.91 2.23 31.3 31.9 31.9 31.4 0.25", "38 (3 O) 1.85 1.93 51.7 52.6 52.5 52.8 0.41", "39 (5 O) 1.98 2.29 -18.2 -18.6 -18.7 -19.1 0.98", "40 (4 O) 1.92 2.04 -15.4 -15.6 -16.0 -14.9 0.84", "41 (5 O) 1.95 2.44 -20.1 -20.6 -21.0 -20.8 0.25", "42 (4 O) 1.91 2.06 21.7 22.0 22.2 22.9 0.74", "43 (4 O) 1.90 2.03 19.8 20.1 20.1 20.9 0.88", "44 (4 O) 1.88 2.06 23.5 23.9 23.7 24.4 0.80", "45 (4 O) 1.90 2.10 21.9 22.3 22.6 22.3 0.66", "46 (4 O) 1.83 2.21 -35.1 -35.4 -36.8 -35.9 0.85", "47 (4 O) 1.94 2.05 18.0 18.2 18.3 18.8 0.18", "48 (4 O) 1.93 2.11 31.5 32.1 32.1 32.7 0.89", "49 (4 O) 1.95 2.05 15.6 15.9 16.0 16.2 0.70", "50 (5 O) 1.94 2.17 -23.6 -24.1 -24.3 24.2 0.99", "51 (3 O) 1.84 2.03 46.9 47.5 -49.7 48.8 0.99", "52 (4 O) 1.91 2.02 -22.6 -22.9 -23.6 -23.3 0.99", "53 (4 O) 1.92 2.05 31.5 32.0 31.7 33.0 0.11", "54 (4 O) 1.91 2.08 20.2 20.6 20.9 21.1 0.69", "55 (4 O) 1.87 2.17 28.7 29.2 29.3 29.1 0.92", "56 (4 O) 1.93 2.07 26.5 26.9 27.1 27.3 0.86", "57 (4 O) 1.96 2.04 9.5 9.7 9.6 10.0 0.52", "58 (4 O) 1.90 2.11 -23.9 -24.1 -25.1 -24.7 0.66", "59 (4 O) 1.90 2.24 31.8 32.5 32.4 32.1 0.28", "60 (4 O) 1.93 2.03 13.7 14.0 13.7 15.3 0.59", "61 (4 O) 1.89 2.02 -15.3 -15.5 -16.0 -15.5 0.78", "62 (4 O) 1.95 2.05 -17.9 -18.3 -18.7 -17.8 0.09", "63 (4 O) 1.92 2.01 20.3 20.8 20.9 20.2 0.80", "64 (4 O) 1.94 2.02 22.1 22.6 22.5 22.3 0.66", "65 (4 O) 1.91 2.10 23.5 24.0 24.2 24.0 0.43", "66 (4 O) 1.90 2.03 13.9 14.2 14.4 14.2 0.91", "67 (5 O) 2.01 2.17 -16.9 -17.3 -17.5 -17.8 0.91", "68 (4 O) 1.94 2.02 -10.7 -11.0 -11.2 -11.4 0.74", "69 (4 O) 1.96 2.08 -13.3 -13.5 -14.0 -13.3 0.67", "70 (4 O) 1.91 2.09 15.9 16.1 16.5 17.2 0.96", "71 (4 O) 1.90 2.22 29.1 29.6 29.6 30.3 0.93"], "mean_size_of_C_Q_MHz": {"all": {"r²SCAN": 22.9, "LAK": 23.3, "HSE06": 23.6, "semicore r²SCAN": 23.6}, "the 30 with 4 O": {"r²SCAN": 21.6, "LAK": 21.9, "HSE06": 22.2, "semicore r²SCAN": 22.2}, "the 4 with 5 O": {"r²SCAN": 19.7, "LAK": 20.2, "HSE06": 20.4, "semicore r²SCAN": 20.5}}}, "¹⁷O": {"columns": "the atom (and its neighbours), its shortest and longest bonds in Å, C_Q in MHz in r²SCAN, LAK, HSE06 and semicore r²SCAN, and η in r²SCAN", "rows": ["72 (Ga2Zn) 1.85 1.90 5.16 4.73 5.36 5.17 0.22", "73 (In2Zn2) 2.04 2.17 -4.02 -3.77 -4.26 -4.00 0.58", "74 (InZn3) 1.85 2.24 -2.38 -2.39 -2.42 -2.40 0.94", "75 (Zn4) 1.93 2.11 2.10 2.04 2.11 2.09 0.54", "76 (InGaZn) 1.84 2.17 4.71 4.32 4.95 4.71 0.40", "77 (InZn3) 1.84 2.21 2.63 2.51 2.67 2.63 0.82", "78 (InZn3) 1.94 2.20 -1.66 -1.62 -1.74 -1.66 0.92", "79 (In2GaZn) 1.84 2.22 -3.65 -3.52 -3.75 -3.64 0.19", "80 (InGa2) 1.83 2.21 5.76 5.32 6.00 5.78 0.54", "81 (Ga2Zn2) 1.87 2.03 3.37 3.15 3.53 3.38 0.80", "82 (InZn3) 1.94 2.25 0.95 0.89 0.90 0.92 0.83", "83 (GaZn2) 1.85 1.97 4.09 3.84 -4.23 4.10 0.98", "84 (InGaZn) 1.81 2.16 4.70 4.37 4.93 4.71 0.70", "85 (In2Zn2) 2.03 2.21 4.49 4.18 4.73 4.47 0.78", "86 (InGaZn2) 1.91 2.25 1.59 1.53 1.71 1.61 0.93", "87 (InGaZn2) 1.95 2.27 2.45 2.34 2.43 2.43 0.84", "88 (In2GaZn) 1.91 2.32 -1.92 -1.87 -1.92 -1.91 0.66", "89 (InGaZn2) 1.81 2.19 -2.18 -2.01 -2.31 -2.19 0.28", "90 (In3) 2.06 2.13 4.24 3.95 4.46 4.23 0.56", "91 (InGaZn) 1.84 2.09 5.93 5.57 6.14 5.92 0.09", "92 (In2Zn2) 1.95 2.13 2.06 1.93 2.17 2.06 0.73", "93 (InGa2) 1.87 2.26 -4.00 -3.83 -4.14 -4.00 0.71", "94 (In2Zn2) 2.03 2.11 -2.06 -1.95 -2.21 -2.06 0.19", "95 (In2Zn2) 1.96 2.30 -1.89 -1.86 -1.95 -1.89 0.72", "96 (In2Ga) 1.84 2.09 4.92 4.51 5.21 4.93 0.28", "97 (InZn3) 1.93 2.13 -2.36 -2.25 -2.51 -2.33 0.65", "98 (InGaZn2) 1.89 2.29 4.41 4.16 4.56 4.40 0.70", "99 (InGaZn) 1.82 2.08 4.86 4.55 5.09 4.87 0.74", "100 (InZn2) 1.94 2.04 -4.92 -4.71 -5.13 -4.90 0.91", "101 (InGaZn) 1.88 2.10 3.03 2.78 3.21 3.04 0.49", "102 (InGaZn2) 1.92 2.19 2.39 2.34 2.50 2.39 0.88", "103 (In2GaZn) 1.90 2.25 4.07 3.87 4.19 4.06 0.17", "104 (In2GaZn) 1.85 2.44 -2.29 -2.15 -2.43 -2.30 0.64", "105 (InGaZn) 1.82 2.16 -4.53 -4.28 4.72 -4.54 0.98", "106 (InGa2Zn) 1.94 2.22 -1.43 -1.31 -1.54 -1.43 0.82", "107 (InZn3) 1.96 2.23 -2.57 -2.41 -2.70 -2.56 0.35", "108 (GaZn2) 1.80 1.97 3.31 3.15 3.41 3.31 0.48", "109 (InGaZn2) 1.91 2.21 -2.03 -1.91 -2.13 -2.03 0.91", "110 (InZn3) 1.87 2.26 1.59 1.41 1.62 1.57 0.79", "111 (In2Ga2) 1.87 2.50 4.17 3.86 4.40 4.19 0.60", "112 (In2Ga) 1.85 2.20 4.10 3.74 4.32 4.10 0.35", "113 (InGaZn) 1.81 2.10 5.40 4.95 5.65 5.40 0.19", "114 (GaZn3) 1.87 2.23 -3.12 -2.92 -3.26 -3.12 0.61", "115 (InGaZn2) 1.86 2.26 1.80 1.63 1.89 1.80 0.84", "116 (In2GaZn) 1.85 2.30 2.79 2.64 2.91 2.79 0.60", "117 (GaZn2) 1.83 1.95 -2.43 -2.30 -2.57 -2.44 0.90", "118 (In3Zn) 2.05 2.51 3.32 2.98 3.55 3.33 0.54", "119 (In2GaZn) 1.89 2.36 3.88 3.69 4.08 3.90 0.80", "120 (In2Zn) 1.91 2.26 3.68 3.21 3.98 3.69 0.61", "121 (InGaZn) 1.84 2.17 5.91 5.47 6.16 5.91 0.73", "122 (InGaZn) 1.81 2.22 4.48 4.09 4.70 4.50 0.80", "123 (InGaZn) 1.86 2.23 4.96 4.62 5.18 4.96 0.37", "124 (InGaZn2) 1.87 2.27 -2.43 -2.30 -2.51 -2.43 0.42", "125 (GaZn2) 1.85 1.93 4.28 3.98 4.41 4.27 0.32", "126 (InGaZn) 1.88 2.13 -2.54 -2.42 2.68 -2.55 0.99", "127 (Ga2Zn) 1.83 2.00 4.76 4.46 4.90 4.78 0.68", "128 (InGa2) 1.85 2.13 5.32 4.92 5.57 5.33 0.27", "129 (InGaZn) 1.81 2.06 -4.77 -4.39 -5.04 -4.79 0.99", "130 (InZn3) 1.96 2.22 -2.26 -2.23 -2.22 -2.24 0.83", "131 (In3Zn) 1.94 2.34 -2.80 -2.57 -3.03 -2.80 0.20", "132 (Ga2Zn) 1.79 1.94 4.39 4.04 4.59 4.41 0.45", "133 (InGaZn) 1.78 2.13 -3.82 -3.57 -3.98 -3.82 1.00", "134 (InZn3) 1.87 2.18 -3.15 -2.99 -3.29 -3.14 0.11", "135 (In2Ga) 1.82 2.15 5.08 4.64 5.35 5.08 0.06", "136 (Ga2Zn) 1.82 1.95 4.83 4.49 5.04 4.84 0.66", "137 (InGa2Zn) 1.89 2.29 -4.38 -4.22 -4.50 -4.37 0.62", "138 (InGaZn) 1.82 2.17 5.43 5.00 5.67 5.43 0.20", "139 (InZn3) 1.94 2.10 1.86 1.60 2.04 1.86 0.82", "140 (Zn4) 1.91 2.11 2.27 2.14 2.28 2.27 0.68", "141 (InGa2Zn) 1.88 2.32 -2.55 -2.39 -2.65 -2.56 0.85", "142 (InGaZn2) 1.87 2.18 -2.87 -2.73 -2.96 -2.86 0.59", "143 (InZn3) 1.94 2.22 -1.46 -1.39 -1.57 -1.46 0.69", "144 (Ga2Zn) 1.81 2.03 5.45 5.08 5.64 5.46 0.84", "145 (GaZn3) 1.89 2.07 -3.09 -2.94 -3.19 -3.09 0.42", "146 (InGaZn2) 1.85 2.21 3.58 3.38 3.74 3.58 0.24", "147 (In2GaZn) 1.85 2.31 -2.82 -2.61 -2.98 -2.84 0.73", "148 (In2Zn2) 1.95 2.14 -1.90 -1.79 -2.01 -1.89 0.84", "149 (GaZn3) 1.91 2.03 3.71 3.56 3.79 3.70 0.92", "150 (In3) 2.03 2.13 5.81 5.35 6.08 5.80 0.38", "151 (GaZn2) 1.80 1.94 4.63 4.15 4.87 4.64 0.27", "152 (InGa2) 1.84 2.05 5.83 5.43 6.06 5.84 0.23", "153 (In2Zn) 1.90 2.21 4.20 3.88 4.43 4.21 0.37", "154 (In2Zn) 1.85 2.09 5.37 4.93 5.59 5.37 0.34", "155 (Zn3) 1.83 1.92 4.55 4.17 4.73 4.56 0.18", "156 (InGa2Zn) 1.86 2.39 -2.70 -2.51 -2.88 -2.72 0.88", "157 (In2Zn2) 1.97 2.18 -1.23 -1.13 -1.26 -1.21 0.69", "158 (Zn4) 1.91 2.01 0.62 -0.67 0.60 -0.60 0.96", "159 (GaZn3) 1.95 2.01 2.41 2.35 2.44 2.40 0.52", "160 (InZn2) 1.94 2.17 4.36 4.08 4.56 4.34 0.17", "161 (Ga2Zn) 1.82 1.91 5.98 5.59 6.17 5.99 0.39"], "mean_size_of_C_Q_MHz": {"all": {"r²SCAN": 3.51, "LAK": 3.28, "HSE06": 3.67, "semicore r²SCAN": 3.51}, "the 40 with 3 metals": {"r²SCAN": 4.66, "LAK": 4.32, "HSE06": 4.87, "semicore r²SCAN": 4.67}, "the 50 with 4 metals": {"r²SCAN": 2.59, "LAK": 2.45, "HSE06": 2.7, "semicore r²SCAN": 2.59}}}, "run_times": ["r²SCAN ground state, with core levels and field gradients, in VASP (162 atoms): 581 s on 16 vCPUs (AMD EPYC).", "LAK ground state, with core levels and field gradients, in VASP (162 atoms): 660 s on 16 vCPUs (Intel Xeon).", "HSE06 ground state, with core levels and field gradients, in VASP (162 atoms): 3,843 s on 16 vCPUs (AMD EPYC).", "semicore r²SCAN ground state, with core levels and field gradients, in VASP (162 atoms): 2,881 s on 16 vCPUs (AMD EPYC)."]}